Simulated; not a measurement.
{"formula": "Tl3NpSb2Se6", "space_group": "C2/m", "property": "magnetic ground state among collinear orders", "method": {"name": "r²SCAN+rVV10", "program": "dft", "known_error": "On compounds of Ce, Yb and the actinides in our tests, it told rightly whether a magnet has a net moment or is an antiferromagnet in 29 of 41, and gave moments to 30 of 43 that have no magnetic order."}, "notes": ["The moments are spins alone, and a site's is that within a sphere whose radius is about 0.4 of its atom's shortest bond.", "The values with spin–orbit coupling rest on a further run, with no atom moved and the spins started along c. All the others leave it out. A small change in an actinide's spin doesn't show that the coupling matters little.", "A partly filled 5f shell has several states in r²SCAN, and a calculation can end in one that is up to 0.1 eV per atom above the lowest, with another gap and another ranking of the magnetic orders.", "The moments on neptunium are the spins alone, without the orbital moment, which opposes the spin and is usually as large or larger. The real moments on neptunium, and their order, may be quite different, or they may vanish.", "r²SCAN puts the filled 5f levels of neptunium too high and the empty ones too low, so the real gap may be much wider than r²SCAN's.", "The ground state's band edges weren't searched for again with spin–orbit coupling, so its gap with that may be too wide. The ground state's two gaps alone don't show whether spin–orbit coupling has inverted the bands.", "With spin–orbit coupling a gap in r²SCAN+rVV10 is usually too narrow, unless the bands are inverted, so it needn't be nearer the real one than the gap without."], "caution": "Some of these results are doubtful; see the notes after them.", "values": {"magnetic_order": "antiferromagnetic", "net_moment_μB_per_formula_unit": 0.0, "site_moments_μB": {"Np": [3.7, -3.7]}, "with_spin_orbit": {"sizes_of_spin_moments_μB": {"Np": 3.54}}, "without_it_on_the_same_k_points": {"sizes_of_spin_moments_μB": {"Np": 3.7}}}, "structure": {"cell": {"a": 7.266, "b": 12.569, "c": 7.974, "beta": 107.67}, "sites": [["Tl", "2a", 0, 0, 0], ["Tl", "4g", 0, 0.3362, 0], ["Np", "2d", 0, 0.5, 0.5], ["Sb", "4h", 0, 0.1663, 0.5], ["Se", "4i", 0.2312, 0, 0.7092], ["Se", "8j", 0.2404, 0.3311, 0.7131]], "relaxed_in": "r²SCAN+rVV10", "starting_structure": "a calculated one from the Alexandria database"}, "ground_state": {"method": "r²SCAN+rVV10", "program": "dft", "energy_above_hull_meV_per_atom": 8}, "notes_on_the_results": {"notes": ["By their coarse meshes of k-points, the list's energies can be several meV off.", "Spins are opposed in 2/3 of the Np–Np pairs at 7.26 Å and in all at 7.97 Å. The spins form alternating (1 1 −1) layers, 5.5 Å apart. With its spins parallel, the net moment is 4.00 μB per formula unit, which counts the spin outside the spheres too.", "This is the lowest state found from six collinear starts. The list's distances and energies, per Np, are from rougher runs with fewer k-points, on the structure relaxed from parallel spins. With the two compared states relaxed and with the full k-points, this state lies 8.8 meV per Np below parallel spins. The list leaves out further states, from −2.7 up."]}}